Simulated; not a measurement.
{"property": "adsorption energy", "adsorbate": "WCl5", "adsorbate_name": "tungsten pentachloride", "adsorbate_formula": "Cl5W", "surface": "bare Cu(100)", "series": ["Adsorption of the compounds MCl5 on bare Cu(100), changing the central atom M"], "definition": "The energy of the slab with one adsorbate, less those of the relaxed clean slab and the free adsorbate, so that a negative one means binding. It has no zero-point, thermal or spin–orbit term.", "method": "Plane-wave PAW DFT, with a dipole correction and Gaussian smearing of 0.2 eV, extrapolated to none. r²SCAN+rVV10 relaxed the slabs at a cutoff of 570 eV with a shifted 2×2 mesh, and their energies are single points with a shifted 4×4 mesh. rev-vdW-DF2 and vdW-DF2 each relaxed the lowest structure and its references again, with no search of its own (so a looser form may be lower in it) and with the slab scaled to its own lattice, at 510 eV (570 for vdW-DF2). The free adsorbate is in a box, at Γ with 0.01 eV of smearing. The DFT code's cutoffs are the middle of a smooth edge, and its single points have its search for lower electronic states. Its runs with the adsorbate are spin-polarised, with a free moment.", "slab": "The slab was cut from the bulk crystal, with 4 atomic layers. The lowest 2 are held at the bulk's places. Its cell has 64 Cu, and one adsorbate on one side, which is 0.99 per nm².", "search": "The learned potential PET-MAD with D3 and another learned potential proposed poses from 208 starts and 48 further moves. DFT took a few steps in 10 trials, and went on to relax 4. The search was for the whole molecule, and didn't look for its reactions, whose products may lie much lower. Starts were put in contact, so a barrier may lie between the gas and a structure here.", "known_errors": "Against 16 measured energies of NH₃ and small organic molecules on Cu, Ag, Au and Pt, r²SCAN+rVV10 failed our check. It missed them by 0.22 eV on average (31% of their mean), always binding too strongly, and changes between like cases by 0.22 eV (42%). The other methods' errors in the energies were 11% in rev-vdW-DF2, 34% in vdW-DF2 and 55% in RPBE (4 cases). None of those adsorbates had Cl or W. Against the RPA on its own structures, on Cu, Ru, Mo and TiN, r²SCAN+rVV10 bound molecules more strongly by 0.42 eV on average (44%, in 38 cases), and atoms and radicals by 0.45 eV (12%, in 17). rev-vdW-DF2 did so by 21% and 13%. In 70 random cases, two searches that were at least as thorough as this one differed by over 0.05 eV in five (by up to 1.2 eV, or about 50%), and in a sixth only one of them found a minimum with the molecule whole. So a lower structure is missed in a few per cent or more. In 25 cases, 1.3 to 2 times the area moved the energy by 0.02 eV on average (1%), and 0.19 at most. On ten metallic faces two more held layers moved CO's and O's energies by 0.06 eV on average (2%), and by 0.13 at most.", "adsorption_energy_eV": {"r²SCAN+rVV10": -3.43, "rev-vdW-DF2": -2.54, "vdW-DF2": -1.41}, "agreement": "The 3 functionals agree on the sign. They span 2.02 eV, or 59% of r²SCAN+rVV10's value.", "log10_of_the_desorption_rate_per_s": {"about": "Only an estimate, which takes the binding energy for the barrier. Its prefactor of 1e16 per second is assumed, and could be off by two or three powers of ten. Each 0.1 eV of error in the energy is about another, and r²SCAN+rVV10 mostly binds too strongly, so the true rate is probably higher, and may lie outside the range. A reaction may come first.", "150 °C": {"r²SCAN+rVV10": -25, "range_over_the_functionals": [-25, -1]}, "300 °C": {"r²SCAN+rVV10": -14, "range_over_the_functionals": [-14, 4]}}, "in_r²SCAN+rVV10": {"geometry": {"about": "A bond here is a distance within 0.4 Å of the sum of two covalent radii, or 0.3 Å with H.", "binding": "Its W is bonded to 4 Cu of the surface; 3 of its Cl are each bonded to 1 Cu of the surface; 1 of its Cl is bonded to 2 Cu of the surface.", "bonds_to_the_surface": {"adsorbate W (which had bonds to 5 Cl) to surface Cu": {"ang": [2.73, 2.73, 2.8, 2.8], "bond_index_ICOBI": [0.2, 0.2, 0.18, 0.17]}, "adsorbate Cl (which had bonds to 1 W) to surface Cu": {"ang": [2.29, 2.29, 2.3, 2.31, 2.72], "bond_index_ICOBI": [0.17, 0.16, 0.16, 0.15, 0.08]}}, "height_of_its_lowest_W_over_the_outermost_Cu_ang": 2.14, "its_most_changed_bonds_free_and_adsorbed_ang": {"W–Cl": [[2.225, 2.464], [2.234, 2.452], [2.31, 2.486], [2.309, 2.435]]}, "largest_move_in_the_slab_but_for_H_ang": {"Cu": 0.08}, "shortest_distance_to_its_periodic_images_ang": 6.6}, "parts_of_the_energy_eV": {"straining_the_slab": 0.06, "straining_the_adsorbate": 2.08, "joining_the_two_in_those_shapes": -5.57}, "rVV10's_term_within_the_whole_eV": -0.79, "bader_charges_e": {"net_on_the_adsorbate's_atoms": -1.12, "at_its_closest_bonds_before_and_after": {"adsorbate W (which had bonds to 5 Cl)": [2.25, 1.62], "adsorbate Cl (which had bonds to 1 W)": [-0.49, -0.55], "surface Cu": [-0.02, 0.1]}}, "dipole_of_the_free_adsorbate_debye": 0.58, "work_function_clean_and_covered_eV": [4.66, 5.64], "d_band_centre_of_the_clean_site_from_the_fermi_level_eV": {"Cu": -2.49}, "moments_muB": {"free_adsorbate": 1.0, "clean_slab": 0.0, "slab_with_the_adsorbate": 2.47, "of_which_on_the_adsorbate_by_hirshfeld": 2.23}, "vibrations": {"about": "Harmonic and unscaled. The slab is fixed but for atoms bonded to the adsorbate (unless 6.5 or more times as heavy as their partner), so some modes are partly the slab's. The zero-point change is with all of it fixed. The adsorbed list has only modes with over 12% of their kinetic energy on the adsorbate, so it may lack the Cu–W stretching against the surface, in which mostly the slab's lighter atom moves. Modes against the surface are rough, and those under 100 cm⁻¹ aren't listed.", "free_per_cm": [420, 410, 390, 362, 335, 188, 169, 166, 143, 108], "adsorbed_per_cm": [354, 278, 274, 269, 262, 229, 216, 207, 204, 191, 159, 154, 150, 146, 142, 136, 134, 111, 109, 105, 104], "change_of_zero_point_energy_on_adsorption_eV": 0.0}, "other_relaxed_structures": [{"binding": "Its W is bonded to 4 Cu of the surface; 4 of its Cl are each bonded to 1 Cu of the surface.", "closest_bonds": ["adsorbate W (which had bonds to 5 Cl) to surface Cu, 2.76 Å", "adsorbate W (which had bonds to 5 Cl) to surface Cu, 2.77 Å"], "energy_from_the_same_zero_eV": -3.43}, {"binding": "Its W is bonded to 3 Cu of the surface; 2 of its Cl are each bonded to 1 Cu of the surface; 2 of its Cl are each bonded to 2 Cu of the surface.", "closest_bonds": ["adsorbate W (which had bonds to 5 Cl) to surface Cu, 2.49 Å", "adsorbate Cl (which had bonds to 1 W) to surface Cu, 2.30 Å"], "energy_from_the_same_zero_eV": -3.28}, {"binding": "Its W is bonded to 1 Cu of the surface; 4 of its Cl are each bonded to 2 Cu of the surface.", "closest_bonds": ["adsorbate W (which had bonds to 5 Cl) to surface Cu, 2.45 Å", "adsorbate Cl (which had bonds to 1 W) to surface Cu, 2.36 Å"], "energy_from_the_same_zero_eV": -3.27}], "structure": {"about": "In Å, from the slab's nearest atom, with z along the outward normal.", "cell_ang": [[10.07, 0.0, 0.0], [0.0, 10.07, 0.0], [0.0, 0.0, 26.0]], "adsorbate": ["W 1.37 1.27 2.08", "Cl 3.35 2.78 2.09", "Cl 2.90 -0.66 2.12", "Cl -0.52 -0.24 2.22", "Cl 1.48 1.31 4.38", "Cl -0.13 3.20 2.19"], "nearest_atoms_of_the_slab": ["Cu 0.00 0.00 0.00", "Cu -0.01 2.54 0.00", "Cu 2.54 0.01 -0.04", "Cu 2.52 2.55 -0.05", "Cu 5.05 2.54 -0.02", "Cu 2.53 -2.52 -0.05", "Cu 0.01 5.06 -0.05", "Cu -2.53 0.01 -0.07", "Cu 5.07 0.00 -0.09", "Cu 2.54 5.08 -0.10", "Cu 0.00 -2.53 -0.08", "Cu -2.54 2.54 -0.09", "Cu 5.06 5.07 -0.10", "Cu 5.06 -2.52 -0.10", "Cu -2.52 5.06 -0.10", "Cu -2.52 -2.51 -0.10", "Cu 1.26 1.27 -1.75"]}}, "as_the_other_functionals_relaxed_it": {"rev-vdW-DF2": {"lattice_longer_by_percent": 1.3, "binding": "Its W is bonded to 4 Cu of the surface; 4 of its Cl are each bonded to 1 Cu of the surface.", "bond_from_its_W_to_Cu_ang": 2.78}, "vdW-DF2": {"lattice_longer_by_percent": 5.4, "binding": "4 of its Cl are each bonded to 1 Cu of the surface; its W is bonded to 4 Cu of the surface.", "bond_from_its_Cl_to_Cu_ang": 2.43}}, "orbital_levels_from_the_vacuum_eV": {"about": "An empty level within 1.2 eV of the vacuum is left out.", "r²SCAN+rVV10": {"free_adsorbate": {"highest_filled": -5.87, "lowest_empty": -5.34}}}, "runs_below": "They are those on the slab with its adsorbate, and any that ran out of memory. The references' had like inputs, and are left out with their warnings. The first steps were stopped after six on purpose, which the DFT code can call a failure.", "run_times": ["relaxations with a learned potential, and not DFT (70 atoms): 13 s on one shared H100.", "search for poses with the learned potential PET-MAD-S 1.6.0 and D3 (70 atoms): 916 s on 16 vCPUs (AMD EPYC).", "r²SCAN+rVV10 first steps from several poses in the DFT code, 3 runs (70 atoms): 919 to 1,998 s each on 8 vCPUs (AMD EPYC, Intel Xeon).", "r²SCAN+rVV10 relaxation (70 atoms): 224 s on 8 vCPUs (AMD EPYC).", "r²SCAN+rVV10 forces at displaced structures, for vibrations, in the DFT code, 2 runs (70 atoms): 7,375 to 10,195 s each on 8 vCPUs (AMD EPYC, Intel Xeon).", "r²SCAN+rVV10 single point, 5 runs (70 atoms): 246 to 593 s each on 32 vCPUs (AMD EPYC, Intel Xeon).", "rev-vdW-DF2 relaxation (70 atoms): 440 s on 8 vCPUs (Intel Xeon).", "rev-vdW-DF2 single point (70 atoms): 177 s on 32 vCPUs (AMD EPYC).", "vdW-DF2 relaxation (70 atoms): 704 s on 8 vCPUs (Intel Xeon).", "vdW-DF2 single point (70 atoms): 278 s on 32 vCPUs (AMD EPYC)."]}